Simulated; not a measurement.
{"material": "monolayer MoSe₂ on Pb(100)", "family": "contacts to monolayer semiconductors", "design": {"channel": "MoSe2", "contact": "Pb", "face": "(100)"}, "system": "monolayer MoSe₂ on Pb(100)", "channel": "MoSe₂", "contact": "Pb", "contact_structure": "fcc", "contact_face": "(100)", "method": "One unstrained sheet on a slab of the contact, relaxed in r²SCAN+rVV10 by our DFT code, with 0.1 eV of Gaussian smearing, from a structure that the learned potential PET-MAD had chosen and relaxed. The free sheet's HSE06 band edges, with spin–orbit shifts from r²SCAN in VASP, are placed by the electrostatic potential at the sheet's innermost atoms. The values are the cells' weighted mean.", "check_against_measurements": {"summary": "Against published spectra of 18 monolayers on clean conductors (such as those of Bruix et al.), hole barriers were 0.20 eV off (root mean square, and 0.64 at worst), and the change from one channel to another 0.13 eV off, while three monolayer transistors' electron barriers (Xing et al. and Liu et al.) were 0.16 to 0.63 eV under the calculated ones. The change from one contact to another is much less sure: in those spectra it was 0.23 eV off, no better than predicting no change (0.20), and in devices, mostly of thicker flakes that were calculated as one sheet, it was 0.34 eV off against 0.42, a gain that rests on one laboratory's series, with only 5 of 14 large calculated changes measured at half their size or more. One more measured contact gave no result, as its relaxation didn't settle. A later comparison, with one spectrum each of MoSSe, WSSe, PtTe₂, phosphorene, arsenene and PbI₂ (such as that of Sakano et al.), was worse: their hole barriers were 0.38 eV off (0.73 for phosphorene), and a change of channel 0.41 eV, against 0.73 for predicting none. Beyond those, only the dichalcogenides of Mo and W, PtSe₂, InSe and GaSe were compared. The other properties, the metallic compounds and most of the other contacts weren't.", "properties": {"electron barrier": {"bar": "missed, with an error of 0.23 eV in a change of contact in spectra, against 0.20 for predicting no change, though it met the bar in devices and, over all the spectra, for a change of channel", "least_change_taken_as_resolved": "0.45 eV"}, "hole barrier": {"bar": "missed, with an error of 0.23 eV in a change of contact in spectra, against 0.20 for predicting no change, though it met the bar in devices and, over all the spectra, for a change of channel", "least_change_taken_as_resolved": "0.45 eV"}}, "failed": {"a barrier's change between two contacts, against spectra": "an error in a change of 0.23 eV, against a bar of 0.40 and 0.20 for predicting no change, though it beat that against devices"}}, "limits": "This is an ideal, clean and static contact to an undoped sheet, unlike a metal that is evaporated straight onto one. The free sheet's edges are moved rigidly, which leaves out the contact's screening of the gap and the mixing of their states. Barriers read from transistors can be far lower. Only pure Fe, Co and Ni have spin, and no charge density wave is looked for, though a contact's free top layer can relax into one. The sheet can shift one thin slab's work function by up to about 0.3 eV.", "definitions": "The electron barrier is the sheet's conduction edge less the Fermi level, and the hole barrier the Fermi level less its valence edge. The spacing is between the two facing planes of atoms. The work of separation parts the two without letting either relax.", "free_sheet": {"structure": "2H", "lattice_A": [3.304, 3.304], "ionisation_energy_eV": 5.622, "electron_affinity_eV": 3.817}, "values": {"electron_barrier_eV": 0.512, "hole_barrier_eV": 1.293, "work_function_of_slab_underside_eV": 3.984, "vacuum_level_change_on_adding_sheet_eV": 0.357, "rigid_work_of_separation_J_per_m2": 0.375, "spacing_between_outer_planes_A": 3.331}, "cells": [{"contact_thickness": "4 planes", "contact_strains": [0.0107, 0.0003], "area_A2": 198.49, "weight": 0.5, "values": {"electron_barrier_eV": 0.515, "hole_barrier_eV": 1.29, "work_function_of_slab_underside_eV": 4.064, "vacuum_level_change_on_adding_sheet_eV": 0.278, "rigid_work_of_separation_J_per_m2": 0.344, "spacing_between_outer_planes_A": 3.4}, "largest_force_eV_per_A": 0.006, "structure_from_learned_potential": {"cell_A": [[-4.955, -8.583, 0.0], [14.866, -14.305, 0.0], [0.0, 0.0, 28.105]], "symbols": ["Mo", "Se", "Se", "Mo", "Se", "Se", "Mo", "Se", "Se", "Mo", "Se", "Se", "Mo", "Se", "Se", "Mo", "Se", "Se", "Mo", "Se", "Se", "Mo", "Se", "Se", "Mo", "Se", "Se", "Mo", "Se", "Se", "Mo", "Se", "Se", "Mo", "Se", "Se", "Mo", "Se", "Se", "Mo", "Se", "Se", "Mo", "Se", "Se", "Mo", "Se", "Se", "Mo", "Se", "Se", "Mo", "Se", "Se", "Mo", "Se", "Se", "Mo", "Se", "Se", "Mo", "Se", "Se", "Pb", "Pb", "Pb", "Pb", "Pb", "Pb", "Pb", "Pb", "Pb", "Pb", "Pb", "Pb", "Pb", "Pb", "Pb", "Pb", "Pb", "Pb", "Pb", "Pb", "Pb", "Pb", "Pb", "Pb", "Pb", "Pb", "Pb", "Pb", "Pb", "Pb", "Pb", "Pb", "Pb", "Pb", "Pb", "Pb", "Pb", "Pb", "Pb", "Pb", "Pb", "Pb", "Pb", "Pb", "Pb", "Pb", "Pb", "Pb", "Pb", "Pb", "Pb", "Pb", "Pb", "Pb", "Pb", "Pb", "Pb", "Pb", "Pb", "Pb", "Pb", "Pb", "Pb", "Pb"], "positions_A": [[0.64, -23.074, 19.439], [0.642, -21.17, 21.096], [0.642, -21.167, 17.783], [-1.011, -20.216, 19.438], [-1.007, -18.313, 21.1], [-1.002, -18.308, 17.791], [-2.658, -17.358, 19.444], [-2.655, -15.452, 21.105], [-2.651, -15.449, 17.802], [-4.309, -14.497, 19.451], [-4.309, -12.587, 21.103], [-4.312, -12.594, 17.796], [7.252, -28.8, 19.443], [7.251, -26.893, 21.102], [7.25, -26.888, 17.802], [5.596, -25.936, 19.446], [5.599, -24.028, 21.099], [5.595, -24.031, 17.792], [3.944, -23.076, 19.442], [3.95, -21.17, 21.095], [3.949, -21.171, 17.784], [2.296, -20.217, 19.44], [2.3, -18.312, 21.101], [2.302, -18.312, 17.788], [0.649, -17.358, 19.447], [0.649, -15.45, 21.103], [0.648, -15.453, 17.792], [-1.002, -14.495, 19.447], [-1.006, -12.584, 21.096], [-1.009, -12.592, 17.782], [-2.659, -11.634, 19.438], [-2.661, -9.725, 21.09], [-2.657, -9.729, 17.776], [8.905, -25.938, 19.446], [8.905, -24.028, 21.094], [8.904, -24.038, 17.781], [7.252, -23.078, 19.437], [7.253, -21.171, 21.092], [7.258, -21.174, 17.775], [5.603, -20.218, 19.436], [5.6, -18.312, 21.096], [5.604, -18.309, 17.781], [3.95, -17.357, 19.44], [3.947, -15.448, 21.096], [3.947, -15.447, 17.786], [2.295, -14.493, 19.439], [2.292, -12.585, 21.093], [2.294, -12.586, 17.778], [0.641, -11.63, 19.432], [0.641, -9.727, 21.093], [0.648, -9.72, 17.777], [-1.008, -8.772, 19.435], [-1.009, -6.869, 21.1], [-1.002, -6.859, 17.791], [10.556, -23.077, 19.432], [10.553, -21.173, 21.093], [10.562, -21.166, 17.777], [8.905, -20.217, 19.435], [8.9, -18.312, 21.097], [8.904, -18.303, 17.789], [7.249, -17.354, 19.44], [7.248, -15.447, 21.098], [7.246, -15.444, 17.788], [-0.009, 0.009, 14.419], [-2.464, -4.311, 14.408], [0.933, -3.383, 14.406], [-1.56, -7.703, 14.413], [1.843, -6.795, 14.408], [5.254, -5.902, 14.407], [-0.617, -11.086, 14.412], [2.78, -10.187, 14.405], [6.205, -9.311, 14.407], [3.706, -13.59, 14.402], [7.124, -12.697, 14.411], [10.544, -11.819, 14.407], [4.66, -16.988, 14.413], [8.053, -16.099, 14.402], [11.471, -15.215, 14.406], [8.992, -19.492, 14.411], [12.698, -13.054, 12.069], [10.221, -17.345, 12.069], [-1.239, -2.146, 12.069], [-3.717, -6.437, 12.069], [-0.31, -5.543, 12.069], [3.097, -4.649, 12.069], [-2.788, -9.835, 12.069], [0.619, -8.941, 12.069], [4.026, -8.047, 12.069], [1.549, -12.338, 12.069], [4.956, -11.444, 12.069], [8.362, -10.55, 12.069], [7.433, -7.153, 12.069], [5.885, -14.842, 12.069], [9.292, -13.948, 12.069], [6.814, -18.239, 12.069], [10.53, -11.802, 9.319], [8.053, -16.093, 9.319], [11.46, -15.199, 9.319], [8.982, -19.491, 9.319], [-2.478, -4.292, 9.319], [0.929, -3.398, 9.319], [-4.956, -8.583, 9.319], [-1.549, -7.689, 9.319], [1.858, -6.795, 9.319], [-0.619, -11.087, 9.319], [2.788, -10.192, 9.319], [6.194, -9.298, 9.319], [5.265, -5.901, 9.319], [3.717, -13.59, 9.319], [7.124, -12.696, 9.319], [4.646, -16.988, 9.319], [8.362, -10.55, 7.0], [5.885, -14.842, 7.0], [9.292, -13.948, 7.0], [6.814, -18.239, 7.0], [10.221, -17.345, 7.0], [-1.239, -2.146, 7.0], [12.698, -13.054, 7.0], [-3.717, -6.437, 7.0], [-0.31, -5.543, 7.0], [-2.788, -9.835, 7.0], [0.619, -8.941, 7.0], [4.026, -8.047, 7.0], [3.097, -4.649, 7.0], [1.549, -12.338, 7.0], [4.956, -11.444, 7.0], [2.478, -15.736, 7.0]]}, "structure_after_dft": {"cell_A": [[-4.955, -8.583, 0.0], [14.866, -14.305, 0.0], [0.0, 0.0, 28.105]], "symbols": ["Mo", "Se", "Se", "Mo", "Se", "Se", "Mo", "Se", "Se", "Mo", "Se", "Se", "Mo", "Se", "Se", "Mo", "Se", "Se", "Mo", "Se", "Se", "Mo", "Se", "Se", "Mo", "Se", "Se", "Mo", "Se", "Se", "Mo", "Se", "Se", "Mo", "Se", "Se", "Mo", "Se", "Se", "Mo", "Se", "Se", "Mo", "Se", "Se", "Mo", "Se", "Se", "Mo", "Se", "Se", "Mo", "Se", "Se", "Mo", "Se", "Se", "Mo", "Se", "Se", "Mo", "Se", "Se", "Pb", "Pb", "Pb", "Pb", "Pb", "Pb", "Pb", "Pb", "Pb", "Pb", "Pb", "Pb", "Pb", "Pb", "Pb", "Pb", "Pb", "Pb", "Pb", "Pb", "Pb", "Pb", "Pb", "Pb", "Pb", "Pb", "Pb", "Pb", "Pb", "Pb", "Pb", "Pb", "Pb", "Pb", "Pb", "Pb", "Pb", "Pb", "Pb", "Pb", "Pb", "Pb", "Pb", "Pb", "Pb", "Pb", "Pb", "Pb", "Pb", "Pb", "Pb", "Pb", "Pb", "Pb", "Pb", "Pb", "Pb", "Pb", "Pb", "Pb", "Pb", "Pb", "Pb", "Pb"], "positions_A": [[0.642, -23.072, 19.424], [0.644, -21.165, 21.08], [0.642, -21.165, 17.76], [-1.008, -20.213, 19.422], [-1.002, -18.312, 21.087], [-1.0, -18.302, 17.768], [-2.654, -17.356, 19.433], [-2.649, -15.451, 21.098], [-2.651, -15.446, 17.788], [-4.304, -14.495, 19.447], [-4.303, -12.581, 21.097], [-4.312, -12.594, 17.784], [7.255, -28.798, 19.435], [7.253, -26.891, 21.097], [7.254, -26.886, 17.789], [5.6, -25.935, 19.44], [5.601, -24.022, 21.089], [5.596, -24.033, 17.774], [3.947, -23.074, 19.429], [3.952, -21.165, 21.081], [3.951, -21.171, 17.759], [2.3, -20.217, 19.424], [2.306, -18.311, 21.084], [2.305, -18.31, 17.766], [0.654, -17.357, 19.433], [0.655, -15.447, 21.09], [0.648, -15.452, 17.773], [-0.999, -14.493, 19.438], [-1.002, -12.58, 21.084], [-1.01, -12.591, 17.762], [-2.656, -11.631, 19.427], [-2.659, -9.72, 21.078], [-2.658, -9.725, 17.752], [8.908, -25.936, 19.441], [8.907, -24.022, 21.084], [8.903, -24.038, 17.762], [7.254, -23.076, 19.424], [7.255, -21.167, 21.077], [7.258, -21.171, 17.752], [5.606, -20.216, 19.419], [5.604, -18.31, 21.08], [5.607, -18.307, 17.758], [3.955, -17.354, 19.424], [3.949, -15.445, 21.081], [3.948, -15.444, 17.76], [2.299, -14.49, 19.424], [2.295, -12.582, 21.077], [2.293, -12.582, 17.755], [0.644, -11.629, 19.419], [0.643, -9.726, 21.081], [0.648, -9.717, 17.757], [-1.006, -8.769, 19.422], [-1.007, -6.869, 21.093], [-0.998, -6.854, 17.776], [10.557, -23.075, 19.418], [10.553, -21.171, 21.08], [10.564, -21.163, 17.756], [8.907, -20.214, 19.42], [8.9, -18.31, 21.086], [8.909, -18.299, 17.768], [7.254, -17.351, 19.426], [7.248, -15.443, 21.084], [7.248, -15.44, 17.768], [0.005, 0.003, 14.379], [-2.474, -4.301, 14.345], [0.936, -3.378, 14.357], [-1.563, -7.703, 14.368], [1.848, -6.797, 14.349], [5.262, -5.884, 14.366], [-0.629, -11.076, 14.384], [2.77, -10.195, 14.374], [6.193, -9.3, 14.365], [3.708, -13.584, 14.376], [7.126, -12.695, 14.369], [10.544, -11.808, 14.373], [4.65, -16.99, 14.369], [8.058, -16.1, 14.359], [11.476, -15.193, 14.359], [8.986, -19.507, 14.369], [12.698, -13.054, 12.06], [10.221, -17.345, 12.06], [-1.239, -2.146, 12.06], [-3.717, -6.437, 12.06], [-0.31, -5.543, 12.06], [3.097, -4.649, 12.06], [-2.788, -9.835, 12.06], [0.619, -8.941, 12.06], [4.026, -8.047, 12.06], [1.549, -12.338, 12.06], [4.956, -11.444, 12.06], [8.362, -10.55, 12.06], [7.433, -7.153, 12.06], [5.885, -14.842, 12.06], [9.292, -13.948, 12.06], [6.814, -18.239, 12.06], [10.53, -11.802, 9.36], [8.053, -16.093, 9.36], [11.46, -15.199, 9.36], [8.982, -19.491, 9.36], [-2.478, -4.292, 9.36], [0.929, -3.398, 9.36], [-4.956, -8.583, 9.36], [-1.549, -7.689, 9.36], [1.858, -6.795, 9.36], [-0.619, -11.087, 9.36], [2.788, -10.192, 9.36], [6.194, -9.298, 9.36], [5.265, -5.901, 9.36], [3.717, -13.59, 9.36], [7.124, -12.696, 9.36], [4.646, -16.988, 9.36], [8.362, -10.55, 7.076], [5.885, -14.842, 7.076], [9.292, -13.948, 7.076], [6.814, -18.239, 7.076], [10.221, -17.345, 7.076], [-1.239, -2.146, 7.076], [12.698, -13.054, 7.076], [-3.717, -6.437, 7.076], [-0.31, -5.543, 7.076], [-2.788, -9.835, 7.076], [0.619, -8.941, 7.076], [4.026, -8.047, 7.076], [3.097, -4.649, 7.076], [1.549, -12.338, 7.076], [4.956, -11.444, 7.076], [2.478, -15.736, 7.076]]}}, {"contact_thickness": "5 planes", "contact_strains": [0.0107, 0.0003], "area_A2": 198.49, "weight": 0.5, "values": {"electron_barrier_eV": 0.51, "hole_barrier_eV": 1.295, "work_function_of_slab_underside_eV": 3.903, "vacuum_level_change_on_adding_sheet_eV": 0.436, "rigid_work_of_separation_J_per_m2": 0.405, "spacing_between_outer_planes_A": 3.263}, "largest_force_eV_per_A": 0.006, "structure_from_learned_potential": {"cell_A": [[-4.955, -8.583, 0.0], [14.866, -14.305, 0.0], [0.0, 0.0, 30.448]], "symbols": ["Mo", "Se", "Se", "Mo", "Se", "Se", "Mo", "Se", "Se", "Mo", "Se", "Se", "Mo", "Se", "Se", "Mo", "Se", "Se", "Mo", "Se", "Se", "Mo", "Se", "Se", "Mo", "Se", "Se", "Mo", "Se", "Se", "Mo", "Se", "Se", "Mo", "Se", "Se", "Mo", "Se", "Se", "Mo", "Se", "Se", "Mo", "Se", "Se", "Mo", "Se", "Se", "Mo", "Se", "Se", "Mo", "Se", "Se", "Mo", "Se", "Se", "Mo", "Se", "Se", "Mo", "Se", "Se", "Pb", "Pb", "Pb", "Pb", "Pb", "Pb", "Pb", "Pb", "Pb", "Pb", "Pb", "Pb", "Pb", "Pb", "Pb", "Pb", "Pb", "Pb", "Pb", "Pb", "Pb", "Pb", "Pb", "Pb", "Pb", "Pb", "Pb", "Pb", "Pb", "Pb", "Pb", "Pb", "Pb", "Pb", "Pb", "Pb", "Pb", "Pb", "Pb", "Pb", "Pb", "Pb", "Pb", "Pb", "Pb", "Pb", "Pb", "Pb", "Pb", "Pb", "Pb", "Pb", "Pb", "Pb", "Pb", "Pb", "Pb", "Pb", "Pb", "Pb", "Pb", "Pb", "Pb", "Pb", "Pb", "Pb", "Pb", "Pb", "Pb", "Pb", "Pb", "Pb", "Pb", "Pb", "Pb", "Pb", "Pb", "Pb", "Pb", "Pb"], "positions_A": [[6.453, -22.92, 21.782], [6.455, -21.013, 23.443], [6.456, -21.012, 20.131], [4.803, -20.058, 21.788], [4.803, -18.151, 23.444], [4.802, -18.15, 20.132], [3.153, -17.195, 21.787], [3.149, -15.287, 23.439], [3.146, -15.291, 20.123], [1.497, -14.334, 21.782], [1.495, -12.428, 23.439], [1.5, -12.427, 20.123], [13.062, -28.639, 21.789], [13.06, -26.731, 23.441], [13.062, -26.738, 20.124], [11.409, -25.78, 21.782], [11.407, -23.873, 23.438], [11.415, -23.875, 20.121], [9.758, -22.92, 21.78], [9.755, -21.013, 23.438], [9.758, -21.011, 20.125], [8.105, -20.057, 21.782], [8.102, -18.15, 23.438], [8.102, -18.148, 20.124], [6.45, -17.194, 21.781], [6.448, -15.288, 23.437], [6.45, -15.286, 20.121], [4.797, -14.333, 21.778], [4.798, -12.431, 23.44], [4.801, -12.424, 20.124], [3.148, -11.474, 21.784], [3.149, -9.569, 23.448], [3.152, -9.563, 20.14], [14.712, -25.78, 21.78], [14.709, -23.874, 23.441], [14.716, -23.87, 20.125], [13.06, -22.919, 21.782], [13.056, -21.012, 23.442], [13.059, -21.009, 20.133], [11.404, -20.056, 21.783], [11.404, -18.149, 23.439], [11.405, -18.148, 20.129], [9.752, -17.194, 21.78], [9.754, -15.29, 23.438], [9.755, -15.287, 20.126], [8.102, -14.335, 21.782], [8.106, -12.431, 23.445], [8.107, -12.428, 20.134], [6.453, -11.479, 21.788], [6.456, -9.57, 23.447], [6.456, -9.569, 20.145], [4.802, -8.612, 21.793], [4.803, -6.705, 23.447], [4.801, -6.707, 20.137], [16.362, -22.92, 21.79], [16.362, -21.011, 23.446], [16.363, -21.01, 20.145], [14.707, -20.055, 21.787], [14.71, -18.148, 23.441], [14.711, -18.15, 20.131], [13.058, -17.194, 21.782], [13.06, -15.289, 23.438], [13.062, -15.291, 20.124], [0.051, -0.02, 16.833], [-2.509, -4.272, 16.849], [0.931, -3.427, 16.852], [-1.525, -7.671, 16.858], [1.861, -6.801, 16.872], [5.261, -5.903, 16.861], [-0.628, -11.083, 16.852], [2.787, -10.191, 16.866], [6.198, -9.304, 16.876], [3.715, -13.589, 16.853], [7.13, -12.674, 16.858], [10.578, -11.829, 16.855], [4.621, -17.001, 16.853], [8.019, -16.071, 16.829], [11.469, -15.209, 16.844], [8.979, -19.489, 16.846], [12.698, -13.054, 14.446], [10.221, -17.345, 14.446], [-1.239, -2.146, 14.446], [-3.717, -6.437, 14.446], [-0.31, -5.543, 14.446], [3.097, -4.649, 14.446], [-2.788, -9.835, 14.446], [0.619, -8.941, 14.446], [4.026, -8.047, 14.446], [1.549, -12.338, 14.446], [4.956, -11.444, 14.446], [8.362, -10.55, 14.446], [7.433, -7.153, 14.446], [5.885, -14.842, 14.446], [9.292, -13.948, 14.446], [6.814, -18.239, 14.446], [10.53, -11.802, 11.938], [8.053, -16.093, 11.938], [11.46, -15.199, 11.938], [8.982, -19.491, 11.938], [-2.478, -4.292, 11.938], [0.929, -3.398, 11.938], [-4.956, -8.583, 11.938], [-1.549, -7.689, 11.938], [1.858, -6.795, 11.938], [-0.619, -11.087, 11.938], [2.788, -10.192, 11.938], [6.194, -9.298, 11.938], [5.265, -5.901, 11.938], [3.717, -13.59, 11.938], [7.124, -12.696, 11.938], [4.646, -16.988, 11.938], [8.362, -10.55, 9.35], [5.885, -14.842, 9.35], [9.292, -13.948, 9.35], [6.814, -18.239, 9.35], [10.221, -17.345, 9.35], [-1.239, -2.146, 9.35], [12.698, -13.054, 9.35], [-3.717, -6.437, 9.35], [-0.31, -5.543, 9.35], [-2.788, -9.835, 9.35], [0.619, -8.941, 9.35], [4.026, -8.047, 9.35], [3.097, -4.649, 9.35], [1.549, -12.338, 9.35], [4.956, -11.444, 9.35], [2.478, -15.736, 9.35], [6.194, -9.298, 7.0], [3.717, -13.59, 7.0], [7.124, -12.696, 7.0], [4.646, -16.988, 7.0], [8.053, -16.093, 7.0], [11.46, -15.199, 7.0], [10.53, -11.802, 7.0], [8.982, -19.491, 7.0], [-2.478, -4.292, 7.0], [0.0, 0.0, 7.0], [-1.549, -7.689, 7.0], [1.858, -6.795, 7.0], [0.929, -3.398, 7.0], [-0.619, -11.087, 7.0], [2.788, -10.192, 7.0], [5.265, -5.901, 7.0]]}, "structure_after_dft": {"cell_A": [[-4.955, -8.583, 0.0], [14.866, -14.305, 0.0], [0.0, 0.0, 30.448]], "symbols": ["Mo", "Se", "Se", "Mo", "Se", "Se", "Mo", "Se", "Se", "Mo", "Se", "Se", "Mo", "Se", "Se", "Mo", "Se", "Se", "Mo", "Se", "Se", "Mo", "Se", "Se", "Mo", "Se", "Se", "Mo", "Se", "Se", "Mo", "Se", "Se", "Mo", "Se", "Se", "Mo", "Se", "Se", "Mo", "Se", "Se", "Mo", "Se", "Se", "Mo", "Se", "Se", "Mo", "Se", "Se", "Mo", "Se", "Se", "Mo", "Se", "Se", "Mo", "Se", "Se", "Mo", "Se", "Se", "Pb", "Pb", "Pb", "Pb", "Pb", "Pb", "Pb", "Pb", "Pb", "Pb", "Pb", "Pb", "Pb", "Pb", "Pb", "Pb", "Pb", "Pb", "Pb", "Pb", "Pb", "Pb", "Pb", "Pb", "Pb", "Pb", "Pb", "Pb", "Pb", "Pb", "Pb", "Pb", "Pb", "Pb", "Pb", "Pb", "Pb", "Pb", "Pb", "Pb", "Pb", "Pb", "Pb", "Pb", "Pb", "Pb", "Pb", "Pb", "Pb", "Pb", "Pb", "Pb", "Pb", "Pb", "Pb", "Pb", "Pb", "Pb", "Pb", "Pb", "Pb", "Pb", "Pb", "Pb", "Pb", "Pb", "Pb", "Pb", "Pb", "Pb", "Pb", "Pb", "Pb", "Pb", "Pb", "Pb", "Pb", "Pb", "Pb", "Pb"], "positions_A": [[6.456, -22.919, 21.75], [6.462, -21.012, 23.411], [6.458, -21.01, 20.094], [4.808, -20.056, 21.761], [4.81, -18.146, 23.415], [4.801, -18.151, 20.095], [3.156, -17.192, 21.762], [3.154, -15.282, 23.413], [3.148, -15.289, 20.085], [1.501, -14.331, 21.755], [1.497, -12.424, 23.411], [1.501, -12.426, 20.08], [13.064, -28.635, 21.764], [13.062, -26.724, 23.412], [13.063, -26.736, 20.085], [11.411, -25.777, 21.75], [11.409, -23.869, 23.406], [11.416, -23.872, 20.08], [9.761, -22.917, 21.747], [9.758, -21.01, 23.407], [9.76, -21.008, 20.082], [8.109, -20.054, 21.75], [8.106, -18.145, 23.406], [8.102, -18.145, 20.08], [6.454, -17.191, 21.749], [6.453, -15.286, 23.406], [6.45, -15.283, 20.078], [4.801, -14.331, 21.749], [4.801, -12.43, 23.414], [4.804, -12.42, 20.088], [3.151, -11.474, 21.757], [3.149, -9.57, 23.424], [3.155, -9.559, 20.11], [14.714, -25.777, 21.75], [14.708, -23.873, 23.413], [14.719, -23.866, 20.088], [13.062, -22.916, 21.751], [13.056, -21.009, 23.413], [13.062, -21.004, 20.095], [11.408, -20.053, 21.751], [11.405, -18.144, 23.406], [11.405, -18.144, 20.088], [9.753, -17.191, 21.747], [9.757, -15.287, 23.406], [9.755, -15.283, 20.081], [8.105, -14.334, 21.75], [8.111, -12.431, 23.416], [8.11, -12.422, 20.098], [6.456, -11.476, 21.765], [6.462, -9.567, 23.425], [6.456, -9.566, 20.117], [4.805, -8.611, 21.774], [4.807, -6.697, 23.422], [4.801, -6.709, 20.105], [16.365, -22.918, 21.766], [16.364, -21.006, 23.421], [16.364, -21.008, 20.113], [14.711, -20.052, 21.762], [14.712, -18.141, 23.412], [14.711, -18.15, 20.092], [13.06, -17.192, 21.75], [13.064, -15.286, 23.406], [13.064, -15.288, 20.082], [0.021, -0.01, 16.823], [-2.478, -4.293, 16.831], [0.932, -3.411, 16.825], [-1.538, -7.686, 16.824], [1.87, -6.802, 16.814], [5.263, -5.89, 16.829], [-0.621, -11.084, 16.835], [2.78, -10.199, 16.824], [6.198, -9.298, 16.813], [3.697, -13.58, 16.848], [7.112, -12.701, 16.828], [10.546, -11.807, 16.818], [4.637, -16.973, 16.836], [8.029, -16.083, 16.845], [11.456, -15.215, 16.827], [8.989, -19.478, 16.831], [12.698, -13.054, 14.462], [10.221, -17.345, 14.462], [-1.239, -2.146, 14.462], [-3.717, -6.437, 14.462], [-0.31, -5.543, 14.462], [3.097, -4.649, 14.462], [-2.788, -9.835, 14.462], [0.619, -8.941, 14.462], [4.026, -8.047, 14.462], [1.549, -12.338, 14.462], [4.956, -11.444, 14.462], [8.362, -10.55, 14.462], [7.433, -7.153, 14.462], [5.885, -14.842, 14.462], [9.292, -13.948, 14.462], [6.814, -18.239, 14.462], [10.53, -11.802, 11.966], [8.053, -16.093, 11.966], [11.46, -15.199, 11.966], [8.982, -19.491, 11.966], [-2.478, -4.292, 11.966], [0.929, -3.398, 11.966], [-4.956, -8.583, 11.966], [-1.549, -7.689, 11.966], [1.858, -6.795, 11.966], [-0.619, -11.087, 11.966], [2.788, -10.192, 11.966], [6.194, -9.298, 11.966], [5.265, -5.901, 11.966], [3.717, -13.59, 11.966], [7.124, -12.696, 11.966], [4.646, -16.988, 11.966], [8.362, -10.55, 9.39], [5.885, -14.842, 9.39], [9.292, -13.948, 9.39], [6.814, -18.239, 9.39], [10.221, -17.345, 9.39], [-1.239, -2.146, 9.39], [12.698, -13.054, 9.39], [-3.717, -6.437, 9.39], [-0.31, -5.543, 9.39], [-2.788, -9.835, 9.39], [0.619, -8.941, 9.39], [4.026, -8.047, 9.39], [3.097, -4.649, 9.39], [1.549, -12.338, 9.39], [4.956, -11.444, 9.39], [2.478, -15.736, 9.39], [6.194, -9.298, 7.08], [3.717, -13.59, 7.08], [7.124, -12.696, 7.08], [4.646, -16.988, 7.08], [8.053, -16.093, 7.08], [11.46, -15.199, 7.08], [10.53, -11.802, 7.08], [8.982, -19.491, 7.08], [-2.478, -4.292, 7.08], [0.0, 0.0, 7.08], [-1.549, -7.689, 7.08], [1.858, -6.795, 7.08], [0.929, -3.398, 7.08], [-0.619, -11.087, 7.08], [2.788, -10.192, 7.08], [5.265, -5.901, 7.08]]}}], "run_times": ["starting structure from the learned potential PET-MAD, 2 runs (127 to 143 atoms): 43 to 45 s each on 16 vCPUs (AMD EPYC).", "r²SCAN+rVV10 relaxation in our DFT code, 2 runs (127 to 143 atoms): 772 to 1,196 s each on 60 vCPUs (AMD EPYC, Intel Xeon).", "r²SCAN+rVV10 single point in our DFT code, 2 runs (127 to 143 atoms): 213 to 227 s each on 60 vCPUs (AMD EPYC).", "r²SCAN+rVV10 single points on the whole and its two parts in our DFT code (127 atoms): 175 s on 60 vCPUs (AMD EPYC).", "r²SCAN+rVV10 single points on the whole and its two parts in our DFT code (143 atoms): 297 s on 60 vCPUs (AMD EPYC)."]}